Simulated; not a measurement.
{"property": "formation energy and charge levels of a defect in a 2D semiconductor or insulator", "host": "monolayer phosphorene (black phosphorus)", "formula": "P", "defect": "Cl on a site of P beside Cl on a site of P in the same plane of atoms", "symbol": "Cl_P–Cl_P", "series": ["Atoms on a site of P, beside another of the same in the same plane of atoms, in monolayer phosphorene, with what is put in changing", "Monolayers with Cl on the site of an atom beside Cl on the site of an atom in the same plane of atoms, with the host changing"], "method": "Plane-wave PAW DFT in our DFT code, on a free-standing monolayer that repeats only in its plane, with no symmetry and no vibrations. r²SCAN+rVV10 made 95 rough relaxations in a cell of 48 sites at one k-point, from different sites, remade bonds, random moves and net spins, and from the lowest neutral shapes among 120 relaxations in a learned potential. The search had no starts from the learned potential PET-MAD. In 3,051 other cases its starts gave a neutral form over 0.1 eV (4% of a typical gap) below the other first starts' in 1.0%, and such a form of another defect in 2.4%. That test covered only neutral states. r²SCAN+rVV10 relaxed the lowest few at each charge in the main cell of 144 sites at Γ, and HSE06, which has no dispersion here, relaxed the lowest few of those, and each charge's shape at the next. r²SCAN+rVV10 also tried HSE06's lowest. rev-vdW-DF2 relaxed only r²SCAN+rVV10's lowest, or failing that HSE06's. Each of these three functionals has its own lattice, which is held. Forces were brought under 0.025 eV/Å. The charges from −2 to +2 were tried. The screened hybrid is a single point on HSE06's structure. It is r²SCAN with a share of exact exchange that follows the sheet's calculated screening, from 7% at short range to 100% at long range. Spin–orbit coupling is only in the values that name it, which are single points with any moment along the normal. Each listed charge's lowest state in the main cell was tested by our DFT code's search for lower electronic states. A charged cell is corrected to a lone defect by our own form of the dielectric-slab correction (after Komsa and others, Phys. Rev. X 4, 031044), with r²SCAN+rVV10's static polarisabilities and the far atoms' potentials.", "lab_check_and_known_error": "This kind missed its lab check for levels, sites and ionisation energies, and passed it for the type of doping. The levels were measured by tunnelling in Mo and W dichalcogenides on substrates, while these sheets are free, and are themselves uncertain by 0.1 to 0.35 eV. With spin–orbit shifts added, HSE06's one-electron levels missed 21 measured depths by 0.30 eV on average (14% of the gap, against a mark of 10%), mostly by being shallower, and ordered 87% of clearly different pairs rightly. Its charge transition levels missed 12 by 0.29 eV (15%), the screened hybrid's by 0.27 (14%), and both ordered only 55% rightly. HSE06 had the measured type of doping in 24 of 26 cases, and the site, shape or spin in 10 of 14, some of them measured on thicker crystals, and two hosts' ionisation energies missed by 3% on average. Before doubtful measurements were set aside those were 25 of 29, 10 of 15 and, for three hosts, 6%. No formation energy was checked against a measurement. In r²SCAN+rVV10, and mostly in Mo and W dichalcogenides, a cell about twice as large moved formation energies and levels by 0.02 eV on average (under 1% of the mean energy or gap), though a shallow carrier's can move by 0.2. In that functional VASP repeated 49 formation energies to 0.02 eV on average (0.7% of their mean size), and 99 levels to under 0.01 eV (0.3% of the gap). In 59 cases from across this kind, a search with three times the starts found an HSE06 state that was over 0.1 eV lower (4% of a typical gap) at 10 of 195 charges, by up to 0.85 eV, though at none in a Mo or W dichalcogenide.", "definitions": "A defect counts as named while its guests stay near their sites and no other atom leaves its own by most of a bond. Other defects of the same atoms, such as swaps, weren't searched in full. Charge transition levels are thermodynamic, between the lowest shapes and spins found at each charge, and include the weakly screened energy of charging a sheet in vacuum. Of the band gaps, only the screened hybrid's and G₀W₀'s have that energy too, so a level just beyond another method's edge (a negative depth) can be inside a free sheet's gap. The screened hybrid's depths can be a few tenths of an eV too large, as its gap is mostly wider than G₀W₀'s and lacks spin–orbit coupling. A substrate or a dielectric would narrow the gap, and make donors and acceptors shallower. A carrier spreads over the cell if its mean weight on the outer half of the atoms is over 60% of that on all. A charge that is only such a carrier isn't counted, and a method that doesn't hold a charge has no value for its levels. A defect that is positive at mid-gap acts as a donor, and one that is negative as an acceptor, while a neutral one may still be a deep trap. There two charges are given where a level lies within 0.1 eV, and a neutral defect's spread carrier counts as given up. The screening length is 2π times the in-plane polarisability. One-electron levels are Kohn–Sham eigenvalues above that method's valence band, aligned by the far atoms with no charge correction. They're among the ten bands on either side of the last filled one, less those that spread over the cell. Without spin or spin–orbit coupling each holds two electrons. HSE06's solid reservoirs have r²SCAN+rVV10's cells, which are scaled to its own minimum unless they hold layers, chains or molecules. In a limit that is rich in one of the host's elements, the monolayer sets the other's, and no further compound is considered. A method in which the monolayer is unstable against its elements has no such limits. Heights count from the bent sheet, and nearest atoms are in Å from the defect's middle, with z along the normal. Moments are Hirshfeld's. A small v is a vacancy.", "notes": ["Cl_P–Cl_P(0) has opposed moments in HSE06, which favours them, so it may be a broken-symmetry stand-in for the true spin state. Its largest moment is 0.4 μB there, and 0.0 in r²SCAN+rVV10.", "In HSE06 the level to the charge +2 lies well inside the valence band, and isn't listed.", "In HSE06 the level to the charge -2 lies well inside the conduction band, and isn't listed.", "In the screened hybrid the charge +1 is stable over less than 0.15 eV, which is within the method's error."], "host_values": {"lattice_constants_Å": {"HSE06": [3.284, 4.583], "r²SCAN+rVV10": [3.288, 4.587], "rev-vdW-DF2": [3.309, 4.541]}, "bonds_in_HSE06_Å": {"P–P": [2.2, 2.23]}, "band_gap_eV": {"HSE06": 1.6, "screened hybrid": 2.15, "r²SCAN+rVV10": 1.03, "rev-vdW-DF2": 0.78, "r²SCAN+rVV10 with spin–orbit coupling": 1.03, "G₀W₀ from r²SCAN, on HSE06's structure": 2.18}, "valence_band_from_the_vacuum_eV": {"HSE06": -5.46, "screened hybrid": -5.76, "r²SCAN+rVV10": -5.2, "rev-vdW-DF2": -5.16, "r²SCAN+rVV10 with spin–orbit coupling": -5.2}, "static_screening_length_in_r²SCAN+rVV10_Å": 32.4}, "formation_energy_when_neutral_eV": {"from Cl₂ gas and black P": {"HSE06": 0.68, "r²SCAN+rVV10": -0.01, "rev-vdW-DF2": -0.18}, "with P from the monolayer itself": {"HSE06": 0.69, "r²SCAN+rVV10": 0.17, "rev-vdW-DF2": 0.02}}, "energy_to_part_it_into_its_two_neutral_defects_eV": {"HSE06": 0.43, "r²SCAN+rVV10": 0.7, "rev-vdW-DF2": 0.56}, "charge_with_the_Fermi_level_at_mid_gap": {"HSE06": "0", "screened hybrid": "0", "r²SCAN+rVV10": "0", "rev-vdW-DF2": "0"}, "charges_stable_within_the_gap": {"HSE06": [0, -1], "screened hybrid": [1, 0, -1]}, "charge_transition_levels": [{"transition": "(+1/0)", "caution": "Some of these results are doubtful; see the notes after them.", "from_the_vacuum_eV": {"HSE06": -5.64, "screened hybrid": -5.63, "r²SCAN+rVV10": -5.52, "rev-vdW-DF2": -5.48, "r²SCAN+rVV10 with spin–orbit coupling": -5.52}, "above_the_valence_band_eV": {"HSE06": -0.18, "screened hybrid": 0.13, "r²SCAN+rVV10": -0.32, "rev-vdW-DF2": -0.32, "r²SCAN+rVV10 with spin–orbit coupling": -0.32}, "below_the_conduction_band_eV": {"HSE06": 1.77, "screened hybrid": 2.02, "r²SCAN+rVV10": 1.36, "rev-vdW-DF2": 1.11, "r²SCAN+rVV10 with spin–orbit coupling": 1.36}, "notes_on_the_results": {"caution": ["At the charge +1 the same atoms were 0.3 eV lower as another defect, in HSE06, which isn't counted."]}}, {"transition": "(0/-1)", "from_the_vacuum_eV": {"HSE06": -4.37, "screened hybrid": -4.45, "r²SCAN+rVV10": -4.44, "rev-vdW-DF2": -4.46, "r²SCAN+rVV10 with spin–orbit coupling": -4.44}, "above_the_valence_band_eV": {"HSE06": 1.09, "screened hybrid": 1.3, "r²SCAN+rVV10": 0.76, "rev-vdW-DF2": 0.69, "r²SCAN+rVV10 with spin–orbit coupling": 0.76}, "below_the_conduction_band_eV": {"HSE06": 0.51, "screened hybrid": 0.85, "r²SCAN+rVV10": 0.28, "rev-vdW-DF2": 0.09, "r²SCAN+rVV10 with spin–orbit coupling": 0.28}}], "agreement_of_the_methods": "HSE06, r²SCAN+rVV10 and rev-vdW-DF2 disagree on the sign of the formation energy from the elements, and span 0.86 eV, or 126% of the largest. HSE06, screened hybrid, r²SCAN+rVV10 and rev-vdW-DF2 agree on its charge at mid-gap. From the vacuum, the 4 functionals' (+1/0) levels span 0.16 eV, or 10% of HSE06's gap. From the vacuum, the 4 functionals' (0/-1) levels span 0.09 eV, or 6% of HSE06's gap.", "states": [{"charge": 1, "method": "HSE06", "net_spin_μB": 1, "structure": "One P lies 0.05 Å inwards and 1.04 Å sideways from a site of P, with 1 Cl at 2.07 Å and 2 P at 2.23 and 2.29 Å. From it, that site's other neighbours are 1 P at 3.19 Å. One Cl lies 1.77 Å outwards and 0.88 Å sideways from a site of P, with 1 P at 2.07 Å. From it, that site's other neighbours are 1 P at 3.63 Å. One Cl lies 0.68 Å outwards and 0.32 Å sideways from a site of P, with 1 P at 2.07 Å. From it, that site's other neighbours are 1 P at 3.54 Å. The sheet bends by 0.3 Å across the cell. The Cl and the other Cl are 3.37 Å apart.", "largest_moments_μB": ["P 0.30", "P 0.28", "P 0.10", "P 0.09", "P 0.05"], "Bader_charges_e": ["P +0.52", "Cl -0.55", "Cl -0.58"], "one_electron_levels_in_the_gap_eV": {"HSE06": ["0.44: up, empty, 99% on P", "0.41: down, empty, 97% on P", "0.81: down, empty, 98% on P"], "r²SCAN+rVV10 with spin–orbit coupling": ["0.09: empty", "0.24: empty", "0.47: empty"]}, "charge_correction_eV": 0.59, "nearest_atoms": ["P -0.86 -0.09 1.02", "Cl -0.48 -0.91 2.88", "Cl 2.29 0.75 1.91", "P 0.04 -1.32 -0.68", "P 3.88 -0.55 1.64", "P -2.93 -0.90 0.85", "P -1.21 2.03 -1.35", "P 2.06 2.06 -1.37", "P 3.51 -1.16 -0.48", "P 1.84 -2.59 -0.56", "P -4.38 0.78 0.93", "P 5.42 0.99 1.29"], "next_states_found": [{"higher_by_eV": {"HSE06": 0.27}, "net_spin_μB": 1, "structure": "One P lies 1.00 Å inwards and 0.09 Å sideways from a site of P, with 1 Cl at 2.07 Å and 2 P at 2.23 Å. One Cl lies 0.72 Å outwards and 0.37 Å sideways from a site of P, with 1 P at 2.08 Å. From it, that site's other neighbours are 1 P at 3.46 Å. One Cl lies 0.99 Å outwards and 0.93 Å sideways from a site of P, with 1 P at 2.07 Å. From it, that site's other neighbours are 1 P at 3.20 Å. The sheet bends by 0.9 Å across the cell. The Cl and the other Cl are 3.26 Å apart."}]}, {"charge": 0, "method": "HSE06", "net_spin_μB": 0, "structure": "One P lies 1.03 Å sideways from a site of P, with 1 Cl at 2.09 Å and 2 P at 2.24 and 2.29 Å. From it, that site's other neighbours are 1 P at 3.12 Å. One Cl lies 1.78 Å outwards and 0.89 Å sideways from a site of P, with 1 P at 2.09 Å. From it, that site's other neighbours are 1 P at 3.61 Å. One Cl lies 0.81 Å outwards and 0.37 Å sideways from a site of P, with 1 P at 2.06 Å. From it, that site's other neighbours are 1 P at 3.61 Å. The sheet bends by 0.4 Å across the cell. The Cl and the other Cl are 3.37 Å apart.", "largest_moments_μB": ["P 0.39", "P -0.33", "P 0.08", "P -0.07"], "Bader_charges_e": ["P +0.52", "Cl -0.55", "Cl -0.58"], "one_electron_levels_in_the_gap_eV": {"HSE06": ["0.01: up, filled, 98% on P", "1.01: up, empty, 97% on P", "0.03: down, filled, 99% on P", "1.14: down, empty, 98% on P"], "r²SCAN+rVV10 with spin–orbit coupling": ["0.06 (×2): filled", "0.61 (×2): empty"]}, "nearest_atoms": ["P -0.86 -0.05 1.07", "Cl -0.48 -0.96 2.92", "Cl 2.31 0.72 2.05", "P 0.04 -1.28 -0.64", "P 3.90 -0.54 1.70", "P -2.93 -0.86 0.90", "P -1.26 1.93 -1.30", "P 2.05 1.94 -1.33", "P 1.83 -2.56 -0.51", "P 3.51 -1.14 -0.42", "P -4.39 0.81 0.95", "P 5.42 1.00 1.32"], "next_states_found": [{"higher_by_eV": {"HSE06": 0.06}, "net_spin_μB": 2, "structure": "One P lies 1.05 Å sideways from a site of P, with 1 Cl at 2.09 Å and 2 P at 2.24 and 2.29 Å. From it, that site's other neighbours are 1 P at 3.14 Å. One Cl lies 1.77 Å outwards and 0.88 Å sideways from a site of P, with 1 P at 2.09 Å. From it, that site's other neighbours are 1 P at 3.61 Å. One Cl lies 0.77 Å outwards and 0.35 Å sideways from a site of P, with 1 P at 2.07 Å. From it, that site's other neighbours are 1 P at 3.54 Å. The sheet bends by 0.4 Å across the cell. The Cl and the other Cl are 3.36 Å apart."}, {"higher_by_eV": {"HSE06": 0.51}, "net_spin_μB": 0, "structure": "One Cl lies 0.80 Å outwards and 0.48 Å sideways from a site of P, with 1 P at 2.07 Å. From it, that site's other neighbours are 1 P at 3.46 Å. One Cl lies 0.63 Å outwards and 0.84 Å sideways from a site of P, with 1 P at 2.08 Å. From it, that site's other neighbours are 1 P at 3.23 Å. The two sites are 2.21 Å apart, in one plane of atoms. The sheet bends by 0.7 Å across the cell. The Cl and the other Cl are 3.17 Å apart."}]}, {"charge": -1, "method": "HSE06", "net_spin_μB": 1, "structure": "One Cl lies 1.39 Å outwards and 1.25 Å sideways from a site of P, with 1 P at 2.56 Å. From it, that site's other neighbours are 2 P at 3.19 and 3.53 Å. One Cl lies 0.81 Å outwards and 0.33 Å sideways from a site of P, with 1 P at 2.06 Å. From it, that site's other neighbours are 1 P at 3.54 Å. The two sites are 2.20 Å apart, in one plane of atoms. Of the host's atoms, these have drawn together: P–P from 3.50 to 2.32 Å. The sheet bends by 0.4 Å across the cell. The Cl and the other Cl are 3.45 Å apart.", "largest_moments_μB": ["P 0.50", "P 0.10", "P 0.09", "P 0.05"], "Bader_charges_e": ["Cl -0.62", "Cl -0.58"], "one_electron_levels_in_the_gap_eV": {"HSE06": ["0.11: up, filled, 98% on P", "1.23: down, empty, 98% on P"], "r²SCAN+rVV10 with spin–orbit coupling": ["0.12: filled", "0.76: empty"]}, "charge_correction_eV": 0.65, "nearest_atoms": ["Cl -0.73 -1.31 2.62", "Cl 1.35 1.37 1.98", "P -1.83 0.87 0.57", "P -0.88 -0.70 -0.85", "P 2.90 0.05 1.68", "P 0.88 -3.01 1.57", "P 1.10 2.38 -1.40", "P 0.85 -2.00 -0.41", "P -2.43 -3.14 1.15", "P 2.53 -0.60 -0.42", "P -3.79 -0.17 0.83", "P 4.46 1.55 1.27"]}], "lowest_neutral_shapes_of_the_search": [{"method": "r²SCAN+rVV10, roughly, in the small cell", "above_the_lowest_eV": 0.0, "net_spin_μB": 0, "structure": "One Cl lies 0.06 Å outwards and 0.46 Å sideways from a site of P, with 1 P at 2.09 Å. From it, that site's other neighbours are 1 P at 3.29 Å. One Cl lies 0.57 Å outwards and 0.78 Å sideways from a site of P, with 1 P at 2.09 Å. From it, that site's other neighbours are 1 P at 3.47 Å. The two sites are 2.20 Å apart, in one plane of atoms. Of the host's atoms, these have drawn together: P–P from 3.29 to 2.20 Å (×2). Of the host's atoms, these have drawn apart: P–P from 2.21 to 3.34 Å. The sheet bends by 0.4 Å across the cell. The Cl and the other Cl are 3.20 Å apart."}, {"method": "r²SCAN+rVV10, roughly, in the small cell", "above_the_lowest_eV": 0.02, "net_spin_μB": 0, "structure": "One Cl lies 0.34 Å outwards and 0.64 Å sideways from a site of P, with 1 P at 2.09 Å. From it, that site's other neighbours are 1 P at 3.38 Å. One Cl lies 0.40 Å outwards and 0.69 Å sideways from a site of P, with 1 P at 2.09 Å. From it, that site's other neighbours are 1 P at 3.41 Å. The two sites are 2.20 Å apart, in one plane of atoms. Of the host's atoms, these have drawn together: P–P from 3.29 to 2.20 Å (×2). Of the host's atoms, these have drawn apart: P–P from 2.21 to 3.35 Å. The sheet bends by 0.3 Å across the cell. The Cl and the other Cl are 3.22 Å apart."}, {"method": "r²SCAN+rVV10, roughly, in the small cell", "above_the_lowest_eV": 0.45, "net_spin_μB": 0, "structure": "One P lies 0.08 Å inwards and 1.07 Å sideways from a site of P, with 1 Cl at 2.11 Å and 2 P at 2.25 and 2.29 Å. From it, that site's other neighbours are 1 P at 3.11 Å. One Cl lies 1.63 Å outwards and 0.73 Å sideways from a site of P, with 1 P at 2.11 Å. From it, that site's other neighbours are 1 P at 3.54 Å. One Cl lies 0.78 Å outwards and 0.46 Å sideways from a site of P, with 1 P at 2.07 Å. From it, that site's other neighbours are 1 P at 3.58 Å. The sheet bends by 0.3 Å across the cell. The Cl and the other Cl are 3.33 Å apart."}, {"method": "r²SCAN+rVV10, roughly, in the small cell", "above_the_lowest_eV": 0.95, "net_spin_μB": 0, "structure": "One Cl lies 0.66 Å outwards and 0.45 Å sideways from a site of P, with 1 P at 2.08 Å. From it, that site's other neighbours are 1 P at 3.42 Å. One Cl lies 0.51 Å outwards and 0.84 Å sideways from a site of P, with 1 P at 2.11 Å. From it, that site's other neighbours are 1 P at 3.08 Å. The two sites are 2.20 Å apart, in one plane of atoms. The sheet bends by 0.3 Å across the cell. The Cl and the other Cl are 3.14 Å apart."}], "run_times": ["r²SCAN+rVV10 single point in our DFT code (48 atoms): 12 s on 4 vCPUs (AMD EPYC).", "r²SCAN+rVV10 rough relaxations of the search, up to eight in turn, in our DFT code, 19 runs (48 atoms): 50 to 1,209 s each on 4 vCPUs (AMD EPYC 9755).", "relaxations with a learned potential, and not DFT (48 atoms): 12 s on one shared H100.", "r²SCAN+rVV10 single point in our DFT code, 7 runs (144 atoms): 32 to 167 s each on 16 vCPUs (AMD EPYC, AMD EPYC 9755).", "r²SCAN+rVV10 relaxation in our DFT code, 16 runs (144 atoms): 197 to 623 s each on 16 vCPUs (AMD EPYC 9755).", "HSE06 single point in our DFT code (144 atoms): 13 s on one H200.", "HSE06 relaxation in our DFT code, 17 runs (144 atoms): 15 to 39 s each on one H100.", "HSE06 search for a lower electronic state in our DFT code, 6 runs (144 atoms): 26 to 85 s each on one H100.", "r²SCAN+rVV10 search for a lower electronic state in our DFT code, 5 runs (144 atoms): 231 to 857 s each on 16 vCPUs (AMD EPYC 9755).", "screened hybrid single point in our DFT code (144 atoms): 35 s on one H200.", "screened hybrid single point with a search for a lower electronic state in our DFT code, 5 runs (144 atoms): 43 to 105 s each on one H100.", "rev-vdW-DF2 single point in our DFT code (144 atoms): 20 s on 16 vCPUs (AMD EPYC).", "rev-vdW-DF2 relaxation with a search for a lower electronic state in our DFT code, 5 runs (144 atoms): 151 to 476 s each on 16 vCPUs (AMD EPYC 9755, Intel Xeon Platinum 8488C).", "r²SCAN+rVV10 spin–orbit single point in our DFT code (144 atoms): 10 s on one H100.", "r²SCAN+rVV10 spin–orbit single point with a search for a lower electronic state in our DFT code, 5 runs (144 atoms): 11 to 25 s each on one H100."]}